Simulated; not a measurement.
{"step": "CoCp(CO)2* → CoCp(CO)* + CO*", "abbreviations": {"Cp": "cyclopentadienyl, C5H5"}, "face": "CoAl(110)", "about": "Part of a network of reactions for the thermal atomic layer deposition of CoAl on itself. The slab was cut from the crystal at rev-vdW-DF2's lattice (a = 2.839 Å), and is 6.2 Å thick, with its lowest 50% of atoms held and Al and Co outermost. It's the face that NiAl and RhAl have lowest in rev-vdW-DF2, and its surface energy is 5% above that of CoAl's own lowest, (210), at the middle of the film's range of chemical potentials. In rev-vdW-DF2's tests of this slab with Cl, CO and an adatom, a finer k-mesh than the energies' moved an energy of adsorption by up to 0.02 eV (0.8%), a wider cell (where the site was the same) by 0.006 eV (0.3%), and more held layers by 0.04 eV (1.9%), where the percentages are of those energies' mean size. The clean slab has no moment in rev-vdW-DF2, but r²SCAN+rVV10 has a magnetic state that is 41 meV an atom lower, which isn't used.", "method": "Plane-wave PAW DFT in our DFT code. rev-vdW-DF2 made the structures and vibrations, from starts that learned potentials proposed, and r²SCAN+rVV10, optB88-vdW and RPBE are single points on those structures. optB88-vdW is close kin to rev-vdW-DF2, so their agreement shows little, and RPBE has no dispersion, so it binds large fragments too weakly. A star marks what is adsorbed. Each fragment is alone in its cell on a clean face, where a film that grows is crowded and rough. Energies are electronic, with no zero-point energy unless they say so. The slab is Al56Co56, with its lowest 56 atoms held, in a cell of 1.60 nm² by 25 Å, with a dipole correction. Its k-mesh is 2×2 shifted for structures and 2×2 shifted for energies, which are extrapolated from a Gaussian smearing of 0.2 eV. Each energy had a search for lower electronic states. rev-vdW-DF2's also tested for a magnet, and the other methods have spin only where it found one. Wavenumbers are with the slab held still, so by the reduced mass the stretch of a bond to one of its atoms is too low, by up to about half where that atom is much the lighter. Reactants and products are each at their lowest found, and apart, from runs that aren't among those timed here. For a metal complex that any cycle doses, a whole silane, H2, O2, O3 and N2O, that is only among the forms in which it lands from the gas. Free molecules and solids were relaxed in rev-vdW-DF2 too, in cells and meshes of their own, and each method has one cutoff for them and the slab. Atoms count as bonded within 1.22 times the sum of their covalent radii plus 0.1 Å, and hollows of different stacking aren't told apart.", "search": "The learned potential PET-MAD began 18 scans and 40 guesses with the bonds half made, and refined the lowest, which it also tried at 24 other places. Another learned potential climbed from 32 copies of the lowest tops. DFT tried 3 of the lowest paths, and a lower one may exist. Moves between sites and conformers are taken to be faster than the step. One calculator jumped between all these structures, which is the likely cause of any warning on its trajectory's energy.", "known_errors": ["Against 15 barriers of small molecules on Ru, Rh, Ir and NiAl, derived from measurements (three are those of functionals that match molecular beams, one of them RPBE), the mean absolute error was 0.41 eV (46% of the mean size) in rev-vdW-DF2, 0.50 (55%) in r²SCAN+rVV10, 0.35 (39%) in optB88-vdW and 0.16 (18%) in RPBE. On average rev-vdW-DF2 put the 7 from the gas 0.56 eV (77%) too low, the 5 splittings on the surface 0.29 eV (31%) too low and the 3 recombinations 0.28 eV (22%) too high. In rev-vdW-DF2, 29 differences between them of over 0.2 eV (0.87 on average) were 58% off, and 86% had the right sign. So rev-vdW-DF2 missed our pass mark (0.2 eV and 25%, with differences under 50% off and 85% right in sign). RPBE met it. Trends between faces are barely tested. No measured case had a halogen, a precursor or a large ligand, or was on Mo or a silicide.", "In all 26 whole reactions that were checked against tabulated enthalpies (of metal halides, carbonyls and RuO₄), all four methods put the way from the gaseous precursor to the film too far uphill, by a mean 1.6 to 1.9 eV a molecule (47% to 57% of the mean size). Their spread doesn't show this error, and how it's shared among the steps is unknown.", "A random 162 steps were searched again on PET-MAD alone, about three times as hard and from another seed. In rev-vdW-DF2 its top was over 0.1 eV lower (about 14% of a typical barrier) in 24, and that much higher in 11. Only 10 of the lower ones were converged saddles that lead to the products, and those were at most 0.5 eV lower.", "As a test of the program alone, VASP made r²SCAN+rVV10 single points on the same structures for 1099 steps of smaller fragments without spin. Its barriers differed from our DFT code's by a mean 0.004 eV (0.6% of their mean size), and by at most 0.03."], "outcome": "The top is a saddle that was converged on DFT's forces, with a negative curvature along its mode. DFT relaxations from its two sides gave the structures before and after it. Those could stop at 0.05 eV/Å, so either may be a shelf and no true minimum.", "top_above_the_reactants_eV": {"rev-vdW-DF2": 0.03, "r²SCAN+rVV10": 0.0, "optB88-vdW": 0.02, "RPBE": 0.04, "range": "0.04 eV, of values near zero (0.03 eV without RPBE)"}, "top_above_the_free_molecule_eV": {"rev-vdW-DF2": -2.86, "r²SCAN+rVV10": -3.22, "optB88-vdW": -2.81, "RPBE": -1.23, "range": "1.99 eV, 79% of their mean size (0.41 eV without RPBE)", "signs": "agree"}, "reaction_energy_eV": {"rev-vdW-DF2": -0.75, "r²SCAN+rVV10": -0.96, "optB88-vdW": -0.72, "RPBE": -0.81, "range": "0.24 eV, 30% of their mean size (0.24 eV without RPBE)", "signs": "agree"}, "rates": {"about": "By transition-state theory, at kT/h over the highest in free energy of the top and the two sides, with no tunnelling, diffusion or count of equivalent paths. Where two fragments meet, a constant is per site, and is to be multiplied by both coverages. The adsorbate's atoms vibrate harmonically on a rigid slab, with imaginary modes and those under 50 cm⁻¹ raised to that, which understates the entropy of what is loosely bound.", "°C": [200, 300, 400], "forward": {"rev-vdW-DF2_zero_point_change_to_the_top_eV": 0.0, "rev-vdW-DF2_prefactor_over_the_top_at_300_°C_per_s": "1.6e+12", "log10_rate_constant_per_s": {"rev-vdW-DF2": [11.9, 11.9, 12.0], "r²SCAN+rVV10": [12.3, 12.2, 12.2], "optB88-vdW": [12.0, 12.0, 12.1], "RPBE": [11.8, 11.9, 11.9], "range": [0.5, 0.3, 0.3], "range_without_RPBE": [0.4, 0.3, 0.2]}}, "backward": {"rev-vdW-DF2_zero_point_change_to_the_top_eV": 0.0, "rev-vdW-DF2_prefactor_over_the_top_at_300_°C_per_s": "8.7e+11", "log10_rate_constant_per_s": {"rev-vdW-DF2": [3.6, 5.0, 6.1], "r²SCAN+rVV10": [1.7, 3.5, 4.8], "optB88-vdW": [4.1, 5.4, 6.4], "RPBE": [2.9, 4.5, 5.6], "range": [2.4, 1.9, 1.6], "range_without_RPBE": [2.4, 1.9, 1.6]}}, "from_the_gas": {"about": "Of an ideal gas that is trapped at every collision, and then either leaves or takes this step, on 15 sites a nm².", "collisions_per_site_and_s_at_10_Pa": [6000.0, 5500.0, 5000.0], "log10_chance_per_collision": {"rev-vdW-DF2": [0.0, 0.0, 0.0], "r²SCAN+rVV10": [0.0, 0.0, 0.0], "optB88-vdW": [0.0, 0.0, 0.0], "RPBE": [0.0, 0.0, 0.0], "range": [0.0, 0.0, 0.0], "range_without_RPBE": [0.0, 0.0, 0.0]}}}, "in_rev-vdW-DF2": {"apart": {"CoCp(CO)2*": "Co to 1 Al and 2 Co; C to 1 Co (×2)", "CoCp(CO)*": "Co to 2 Al and 1 Co; C to 1 Al and 2 Co; O to 1 Co", "CO*": "C to 1 Co"}, "along_the_path": {"before": {"eV_against_the_top_on_the_structures_mesh": -0.02, "parting_Co1–C14_Å": 2.02, "bonded": "Co to 1 Al and 2 Co; C to 1 Al and 1 Co; O to 1 Al; C to 1 Co"}, "top": {"eV_against_the_top_on_the_structures_mesh": 0.0, "parting_Co1–C14_Å": 2.32, "bonded": "Co to 1 Al and 2 Co; C to 1 Al and 1 Co; O to 1 Al; C to 1 Co"}, "after": {"eV_against_the_top_on_the_structures_mesh": -0.53, "parting_Co1–C14_Å": 3.71, "bonded": "Co to 2 Al and 1 Co; C to 1 Al and 1 Co; O to 1 Al; C to 1 Co"}}, "at_the_top": {"bonds_to_the_slab_Å": {"Co1–Al(s)": [2.49], "Co1–Co(s)": [2.49, 2.72], "C12–Co(s)": [1.81], "C12–Al(s)": [2.38], "O13–Al(s)": [2.06], "C14–Co(s)": [1.76]}, "own_bonds_Å": {"Co1–C2": 2.06, "Co1–C4": 2.1, "C2–C4": 1.44, "Co1–C6": 2.16, "C4–C6": 1.42, "Co1–C8": 2.11, "C6–C8": 1.43, "Co1–C10": 2.08, "C2–C10": 1.42, "C8–C10": 1.43, "Co1–C12": 1.83, "C12–O13": 1.25, "Co1–C14": 2.32, "C14–O15": 1.18}, "bader_charge_e": -1.21, "bader_charges_e": {"Co1": 0.27, "C2": -0.08, "C4": -0.11, "C6": -0.12, "C8": -0.09, "C10": -0.08, "C12": 0.36, "O13": -1.25, "C14": 0.65, "O15": -1.14}, "work_function_eV": {"clean": 5.01, "with_it": 4.63}, "d_band_centre_of_the_bonded_atoms_when_clean_eV": -0.72, "largest_move_of_a_slab_atom_Å": 0.24, "wavenumbers_cm-1": "56i 52 74 75 87 126 137 178 198 284 297 333 353 392 425 448 471 483 569 574 642 810 811 815 818 861 910 918 986 1000 1039 1045 1111 1243 1337 1344 1397 1417 1448 1808 3109 3121 3142 3146 3162", "structure_Å": "Co1 0.00 0.00 2.02; C2 1.00 0.40 3.78; H3 1.42 1.38 4.00; C4 1.68 -0.67 3.09; H5 2.71 -0.64 2.73; C6 0.79 -1.77 2.98; H7 1.01 -2.74 2.55; C8 -0.45 -1.37 3.56; H9 -1.35 -1.98 3.61; C10 -0.32 -0.04 4.08; H11 -1.10 0.53 4.57; C12 0.18 1.76 1.56; O13 0.27 2.90 2.08; C14 -2.29 -0.20 1.72; O15 -2.97 -0.08 2.68; Al(s) 0.57 -1.34 0.01; Co(s) 0.50 1.16 -0.12; Co(s) -1.81 -0.45 0.05; Al(s) 0.49 3.68 0.18"}}, "notes": ["Whatever has over nine atoms other than H is in a wider cell than the rest. Each energy is taken against its own cell's clean slab."], "doubts": ["Some of these results are doubtful; see the notes after them."], "notes_on_the_results": {"doubts": ["CoCp(CO)2* had the program's warning on its electronic state: unconfirmed nonmagnetic state.", "The top had the program's warning on its electronic state: unconfirmed nonmagnetic state.", "On PET-MAD the molecule broke as it landed in 22 of 112 tries, so it probably also has a faster way to split than this one."]}, "run_times": ["a search for a fragment's poses with the learned potential PET-MAD (127 atoms): 2,824 s on 16 vCPUs (AMD EPYC).", "a search for a step's saddles with the learned potential PET-MAD (127 atoms): 2,003 s on 16 vCPUs (AMD EPYC).", "rev-vdW-DF2 search for a saddle and its ends in our DFT code, with the learned potential PET-MAD choosing the steps (127 atoms): 3,421 s on 16 vCPUs (Intel Xeon).", "rev-vdW-DF2 relaxation of a slab in our DFT code (112 atoms): 90 s on 16 vCPUs (AMD EPYC).", "rev-vdW-DF2 single point on a slab in our DFT code, with a search for lower electronic states, 3 runs (112 to 127 atoms): 39 to 2,633 s each on 16 vCPUs (AMD EPYC).", "r²SCAN+rVV10 single point on a slab in our DFT code, with a search for lower electronic states, 2 runs (112 to 127 atoms): 229 to 273 s each on 16 vCPUs (AMD EPYC).", "optB88-vdW single point on a slab in our DFT code, with a search for lower electronic states, 2 runs (112 to 127 atoms): 59 to 64 s each on 16 vCPUs (AMD EPYC).", "RPBE single point on a slab in our DFT code, with a search for lower electronic states, 2 runs (112 to 127 atoms): 37 to 47 s each on 16 vCPUs (AMD EPYC).", "searches for saddles and their ends with a learned potential, and not DFT (127 atoms): 39 s on one shared H100.", "rev-vdW-DF2 force constants of an adsorbate by finite differences in our DFT code, 3 runs (127 atoms): 1,067 to 1,474 s each on 16 vCPUs (AMD EPYC)."]}